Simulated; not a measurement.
{"formula": "Ag2Hf(BO3)2", "space_group": "C2/m", "property": "spin–orbit splittings at the band edges", "method": {"name": "r²SCAN with spin–orbit coupling", "program": "dft", "known_error": "In our tests on 11 semiconductors with no atom heavier than tellurium, r²SCAN's split-off energies were typically 5% under the measured ones (in Carrier and Wei, arXiv:cond-mat/0403409), while its gaps are usually too narrow, and its spin splittings have had only one test against measurement (Sakano et al., arXiv:1205.3005)."}, "notes": ["The bands, and so the gap, were made self-consistent with spin–orbit coupling, with no atom moved.", "The crystal has an inversion, which with time reversal keeps every level twofold, so no band's spins are split.", "Coordinates of k are in the reciprocal axes of the conventional cell.", "The remaining notes are on the crystal's structure and ground state.", "r²SCAN puts Cu's and Ag's filled d levels too high, so such a compound's gap is typically 0.8 to 1.5 eV too narrow, and can close."], "structure": {"cell": {"a": 9.038, "b": 5.243, "c": 6.574, "beta": 123.99}, "sites": [["Ag", "4i", 0.1891, 0, 0.6345], ["Hf", "2a", 0, 0, 0], ["B", "4i", 0.4357, 0, 0.2233], ["O", "4i", 0.2727, 0, 0.1878], ["O", "8j", 0.0218, 0.2746, 0.2434]], "relaxed_in": "r²SCAN", "starting_structure": "a calculated one from the Alexandria database"}, "values": {"r²SCAN_gap_without_the_coupling_eV": 1.79, "r²SCAN_gap_with_the_coupling_eV": 1.77, "valence_top_at": "near k = (0.78, 0, −0.61)", "conduction_bottom_at": "Γ", "valence_spin_splitting_meV": 0, "valence_spin_splitting_coefficient_α_eV_Å": 0, "conduction_spin_splitting_meV": 0, "conduction_spin_splitting_coefficient_α_eV_Å": 0}, "ground_state": {"method": "r²SCAN", "program": "dft", "energy_above_hull_meV_per_atom": 41, "magnetic_order": "none"}, "notes_on_the_results": {"notes": ["Without the coupling, neither edge is a threefold level that lies clear of the other bands, so no split-off energy is given."]}, "run_times": {"this_property": ["r²SCAN+SOC single point with band energies (11 atoms, 72 k-points, with a search for the band edges over many further k-points): 11 s on 16 vCPUs (AMD EPYC)."]}}